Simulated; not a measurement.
{"material": "P6₃/mmc Cr₂AlC(10-10) on I4/mmm WSi₂(101)", "family": "joints between two conductors", "design": {"substrate": "WSi2", "film": "Cr2AlC", "fit": 1}, "method": "One abrupt interface between two stoichiometric slabs in vacuum, at 0 K, with the film strained to the substrate. Indices are on the axes of each space group's standard setting. Each crystal was relaxed beforehand in r²SCAN+rVV10 in VASP. The learned potential PET-MAD ranked its faces and endings, and with D3 chose the arrangement, and but for magnetic metals and some other magnets set the film's thinning and inner displacements and each slab's far face, which DFT holds as they are. r²SCAN+rVV10 in our DFT code (PAW, 480 eV, dipole correction) relaxed up to 6 Å on each side of the interface, and the same atoms of each slab alone, for up to three pairs of endings. The values are those of the pair with the highest work of separation less the cost of its two cuts, which is the potential's less what the bare slabs gain in DFT.", "check_against_measurements": {"summary": "The works were compared with published values for 30 pairs. The 6 pairs of solid elements, whose values rest on estimated surface energies, were 0.27 J/m² off (root mean square), but the 24 of a metal on a carbide, nitride or boride, mostly measured as liquid drops and then raised by 28% (the median by which the solid metals' calculated surface energies exceed their liquids' measured surface tensions), were 1.3 J/m² too high on average, and their differences hardly beat predicting none (1.15 against 1.26 J/m²). The work functions of 41 faces, nearly all of elements, were 0.31 eV off, and 0.11 eV too low on average. Works between other compounds, and the distance, are unchecked. About a fifth of the library was added after this comparison: most of its magnets, ordered alloys and semimetals, every crystal of over 24 atoms, and those with Pr, Nd or a noble gas.", "properties": {"work of separation": {"bar": "missed, with an error in a change of 1.18 J/m², against a bar of 0.45 and 1.44 for predicting no change", "least_change_taken_as_resolved": "1.45 J/m²"}, "contact potential": {"bar": "missed, with an error in a change of 0.41 eV, against a bar of 0.30 and 0.82 for predicting no change", "least_change_taken_as_resolved": "0.45 eV"}}}, "warnings": ["Cr₂AlC is taken to have no magnetic order, and so has no spin here, whether or not r²SCAN would give it a moment.", "Nothing tests how far the two crystals would react in time, or whether this interface could be grown. Other faces, endings or oxygen contents can give very different values."], "substrate": {"formula": "WSi2", "space_group": "I4/mmm", "lattice_lengths_A": [3.204, 3.204, 7.795], "face": "(101)", "cells_in_the_ending": 1, "outer_planes_before_relaxing": "Si, W at 1.0 Å, Si at 2.0 Å, Si at 3.0 Å", "on_the_relaxed_bare_face": "each element's outermost atom lies at a depth of 0.0 Å for Si and 1.0 Å for W", "bare_work_function_eV": 5.18}, "film": {"formula": "Cr2AlC", "space_group": "P6_3/mmc", "lattice_lengths_A": [2.824, 2.824, 12.603], "face": "(10-10)", "cells_in_the_ending": 1, "outer_planes_before_relaxing": "Al, Cr₂ at 0.8 Å, C₂ at 1.6 Å, Cr₂Al at 2.4 Å", "on_the_relaxed_bare_face": "each element's outermost atom lies at a depth of 0.0 Å for Al, 1.0 Å for Cr and 1.4 Å for C", "note": "The lattice lengths are the unstrained crystal's, and the bare levels the strained film's.", "bare_work_function_eV": 4.45}, "fit": "3 cells of Cr₂AlC(10-10) on 8 of WSi₂(101), with [1-210] along [10-1], in 108.0 Å² and 216 atoms; the film is strained by +1.7% and −0.5% in the plane and +0.3% along its normal", "values": {"work_of_separation_J_per_m2": 2.13, "shortest_distance_across_A": 2.3, "contact_potential_eV": -0.73}, "standard_errors": {}, "definitions": {"work_of_separation_J_per_m2": "The energy to part the interface into two relaxed slabs, with the film still strained.", "shortest_distance_across_A": "The shortest distance between an atom of the substrate and one of the film.", "contact_potential_eV": "The film's work function less the substrate's, on the bare faces that join."}, "search": ["the learned potential PET-MAD, with D3's dispersion, relaxed 32 placings, and has a work of separation of 2.22 J/m² for this one", "WSi₂ ends, before relaxing and in one cell of its face, in Si, W at 1.0 Å, Si at 2.0 Å, Si at 3.0 Å", "Cr₂AlC ends, before relaxing and in one cell of its face, in Al, Cr₂ at 0.8 Å, C₂ at 1.6 Å, Cr₂Al at 2.4 Å"], "other_endings": [], "bonding": "shortest distance across 2.30 Å (Al–Si, the film's atom first); contacts within 1.17 times their covalent radii and 0.7 Å of both atoms' shortest: Al–Si 3.7 per nm² at 2.30–2.47 Å, Cr–Si 6.5 per nm² at 2.34–2.92 Å, Al–W 3.7 per nm² at 2.69–2.85 Å, Cr–W 1.9 per nm² at 2.69–2.72 Å", "structure": {"cell_A": [[0.0, 8.428, 0.0], [-12.814, 0.0, 0.0], [0.0, 0.0, 38.4]], "symbols": "Si W Si Si W Si Si W Si Si W Si Si W Si Si W Si Si W Si Si W Si Si W Si Si W Si Si W Si Si W Si Si W Si Si W Si Si W Si Si W Si Si W Si Si W Si Si W Si Si W Si Si W Si Si W Si Si W Si Si W Si Si W Si Si W Si Si W Si Si W Si Si W Si Si W Si Si W Si Si W Si Al Cr Cr C C Cr Cr Al Cr Cr Al C C Cr Cr Al Cr Cr Al C C Cr Cr Al Cr Cr Al C C Cr Cr Al Cr Cr Al C C Cr Cr Al Al Cr Cr C C Cr Cr Al Cr Cr Al C C Cr Cr Al Cr Cr Al C C Cr Cr Al Cr Cr Al C C Cr Cr Al Cr Cr Al C C Cr Cr Al Al Cr Cr C C Cr Cr Al Cr Cr Al C C Cr Cr Al Cr Cr Al C C Cr Cr Al Cr Cr Al C C Cr Cr Al Cr Cr Al C C Cr Cr Al", "substrate_atoms": 96, "positions_from_the_learned_potential_A": [[-9.61, 7.27, 7.02], [-9.61, 4.83, 7.97], [-8.01, 6.61, 8.86], [-9.61, 8.42, 9.85], [-9.61, 6.01, 10.88], [-8.01, 7.8, 11.85], [-8.01, 5.41, 12.83], [-9.62, 7.21, 13.82], [-9.62, 4.8, 14.8], [-8.01, 6.62, 15.79], [-11.23, 4.18, 16.7], [-9.71, 5.96, 17.54], [-8.01, 3.05, 7.02], [-8.01, 0.61, 7.97], [-6.4, 2.4, 8.86], [-8.01, 4.21, 9.85], [-8.01, 1.79, 10.88], [-6.41, 3.59, 11.85], [-6.4, 1.19, 12.83], [-8.01, 3.0, 13.83], [-8.01, 0.57, 14.83], [-6.36, 2.39, 15.75], [-9.65, 8.39, 16.74], [-8.01, 1.7, 17.47], [-6.4, 7.27, 7.02], [-6.4, 4.83, 7.97], [-4.8, 6.61, 8.86], [-6.41, 8.42, 9.85], [-6.41, 6.01, 10.88], [-4.8, 7.8, 11.85], [-4.8, 5.41, 12.83], [-6.4, 7.21, 13.82], [-6.4, 4.8, 14.8], [-4.74, 6.61, 15.78], [-8.01, 4.17, 16.78], [-6.31, 5.96, 17.54], [-4.8, 3.05, 7.02], [-4.8, 0.61, 7.97], [-3.2, 2.4, 8.86], [-4.8, 4.21, 9.85], [-4.81, 1.79, 10.88], [-3.2, 3.59, 11.85], [-3.2, 1.19, 12.83], [-4.8, 2.99, 13.8], [-4.78, 0.58, 14.83], [-3.17, 2.39, 15.82], [-6.38, 8.39, 16.74], [-4.75, 1.79, 17.67], [-3.2, 7.27, 7.02], [-3.2, 4.83, 7.97], [-1.6, 6.61, 8.86], [-3.2, 8.42, 9.85], [-3.2, 6.01, 10.88], [-1.6, 7.8, 11.85], [-1.6, 5.41, 12.82], [-3.2, 7.21, 13.81], [-3.17, 4.79, 14.8], [-1.6, 6.61, 15.82], [-4.8, 4.18, 16.69], [-3.15, 5.94, 17.72], [-1.6, 3.05, 7.02], [-1.6, 0.61, 7.97], [-12.81, 2.4, 8.86], [-1.6, 4.21, 9.85], [-1.6, 1.79, 10.88], [-12.81, 3.59, 11.85], [-0.0, 1.19, 12.83], [-1.6, 2.99, 13.8], [-1.6, 0.58, 14.84], [-0.03, 2.39, 15.82], [-3.19, 8.41, 16.73], [-1.6, 1.75, 17.73], [-12.81, 7.27, 7.02], [-12.81, 4.83, 7.97], [-11.21, 6.61, 8.86], [-12.81, 8.42, 9.85], [-12.81, 6.01, 10.88], [-11.21, 7.8, 11.85], [-11.22, 5.41, 12.83], [-0.01, 7.21, 13.81], [-0.03, 4.79, 14.8], [-11.28, 6.6, 15.79], [-1.6, 4.19, 16.73], [-0.06, 5.94, 17.72], [-11.21, 3.05, 7.02], [-11.21, 0.61, 7.97], [-9.61, 2.4, 8.86], [-11.21, 4.21, 9.85], [-11.21, 1.79, 10.88], [-9.61, 3.59, 11.85], [-9.62, 1.19, 12.83], [-11.22, 2.99, 13.8], [-11.24, 0.57, 14.83], [-9.66, 2.39, 15.75], [-0.02, 8.41, 16.73], [-11.27, 1.79, 17.68], [-1.6, 2.73, 31.38], [-3.66, 4.13, 30.49], [-12.36, 4.13, 30.49], [-11.14, 2.73, 30.05], [-4.87, 2.73, 30.05], [-5.82, 4.13, 29.1], [-10.2, 4.13, 29.1], [-1.59, 4.14, 29.04], [-3.74, 2.73, 28.31], [-12.28, 2.73, 28.31], [-8.01, 2.73, 28.48], [-11.19, 4.13, 27.5], [-4.84, 4.13, 27.5], [-5.91, 5.53, 26.68], [-10.11, 5.54, 26.68], [-1.6, 5.54, 26.66], [-3.73, 4.14, 25.88], [-12.3, 4.13, 25.88], [-8.01, 4.14, 25.92], [-11.22, 2.73, 25.09], [-4.81, 2.73, 25.09], [-5.91, 4.13, 24.26], [-10.12, 4.13, 24.26], [-1.6, 4.13, 24.21], [-3.72, 2.73, 23.47], [-12.3, 2.73, 23.47], [-8.01, 2.67, 23.61], [-11.21, 4.12, 22.64], [-4.82, 4.13, 22.64], [-5.87, 5.56, 21.81], [-10.15, 5.56, 21.82], [-1.6, 5.53, 21.69], [-3.79, 4.11, 21.06], [-12.23, 4.11, 21.06], [-8.01, 4.21, 21.55], [-11.27, 2.72, 20.13], [-4.75, 2.72, 20.14], [-5.67, 4.14, 19.17], [-10.34, 4.14, 19.18], [-8.0, 2.96, 19.41], [-1.6, 5.54, 31.38], [-3.66, 6.94, 30.49], [-12.36, 6.94, 30.49], [-11.14, 5.54, 30.05], [-4.87, 5.54, 30.05], [-5.82, 6.94, 29.1], [-10.2, 6.94, 29.1], [-1.59, 6.95, 29.04], [-3.74, 5.54, 28.31], [-12.28, 5.54, 28.31], [-8.01, 5.54, 28.48], [-11.19, 6.94, 27.5], [-4.84, 6.94, 27.5], [-5.91, 8.34, 26.68], [-10.11, 8.35, 26.68], [-1.6, 8.35, 26.66], [-3.73, 6.94, 25.88], [-12.3, 6.94, 25.88], [-8.01, 6.95, 25.92], [-11.22, 5.54, 25.09], [-4.81, 5.54, 25.09], [-5.88, 6.94, 24.28], [-10.14, 6.94, 24.28], [-1.6, 6.94, 24.21], [-3.72, 5.53, 23.47], [-12.31, 5.52, 23.47], [-8.01, 5.62, 23.64], [-11.25, 6.93, 22.66], [-4.78, 6.93, 22.66], [-5.86, 8.34, 21.87], [-10.16, 8.34, 21.87], [-1.6, 8.36, 21.69], [-3.74, 6.95, 21.07], [-12.27, 6.94, 21.06], [-8.0, 7.0, 21.28], [-11.31, 5.52, 20.15], [-4.7, 5.52, 20.15], [-5.88, 6.96, 19.63], [-10.12, 6.96, 19.64], [-8.0, 5.46, 19.26], [-1.6, 8.35, 31.38], [-3.66, 1.32, 30.49], [-12.36, 1.32, 30.49], [-11.14, 8.35, 30.05], [-4.87, 8.35, 30.05], [-5.82, 1.32, 29.1], [-10.2, 1.33, 29.1], [-1.59, 1.33, 29.04], [-3.74, 8.35, 28.31], [-12.28, 8.35, 28.31], [-8.01, 8.35, 28.48], [-11.19, 1.33, 27.5], [-4.84, 1.32, 27.5], [-5.91, 2.72, 26.68], [-10.11, 2.73, 26.68], [-1.6, 2.73, 26.66], [-3.73, 1.33, 25.88], [-12.3, 1.32, 25.88], [-8.01, 1.33, 25.92], [-11.22, 8.35, 25.09], [-4.81, 8.35, 25.09], [-5.89, 1.32, 24.28], [-10.14, 1.32, 24.28], [-1.6, 1.33, 24.21], [-3.71, 8.35, 23.48], [-12.32, 8.35, 23.48], [-8.01, 8.35, 23.58], [-11.22, 1.34, 22.66], [-4.8, 1.34, 22.66], [-5.91, 2.72, 21.8], [-10.11, 2.71, 21.8], [-1.6, 2.72, 21.66], [-3.77, 1.33, 21.07], [-12.24, 1.33, 21.07], [-8.01, 1.23, 21.26], [-11.29, 8.36, 20.17], [-4.72, 8.36, 20.18], [-5.97, 1.27, 19.58], [-10.04, 1.27, 19.58], [-8.0, 8.12, 18.88]], "relaxed_positions_A": [[-9.61, 7.27, 7.02], [-9.61, 4.83, 7.97], [-8.01, 6.61, 8.86], [-9.61, 8.42, 9.85], [-9.61, 6.01, 10.88], [-8.01, 7.8, 11.85], [-8.01, 5.41, 12.84], [-9.61, 7.21, 13.83], [-9.62, 4.8, 14.81], [-8.01, 6.61, 15.81], [-11.24, 4.17, 16.69], [-9.72, 5.91, 17.55], [-8.01, 3.05, 7.02], [-8.01, 0.61, 7.97], [-6.4, 2.4, 8.86], [-8.01, 4.21, 9.85], [-8.01, 1.79, 10.88], [-6.41, 3.59, 11.85], [-6.4, 1.19, 12.84], [-8.01, 2.99, 13.84], [-8.01, 0.56, 14.84], [-6.34, 2.39, 15.78], [-9.65, 8.37, 16.8], [-8.01, 1.68, 17.46], [-6.4, 7.27, 7.02], [-6.4, 4.83, 7.97], [-4.8, 6.61, 8.86], [-6.41, 8.42, 9.85], [-6.41, 6.01, 10.88], [-4.8, 7.8, 11.85], [-4.8, 5.41, 12.84], [-6.4, 7.21, 13.83], [-6.4, 4.8, 14.81], [-4.72, 6.61, 15.81], [-8.01, 4.16, 16.77], [-6.3, 5.91, 17.54], [-4.8, 3.05, 7.02], [-4.8, 0.61, 7.97], [-3.2, 2.4, 8.86], [-4.8, 4.21, 9.85], [-4.81, 1.79, 10.88], [-3.2, 3.59, 11.85], [-3.2, 1.19, 12.84], [-4.8, 2.99, 13.81], [-4.77, 0.58, 14.85], [-3.16, 2.39, 15.84], [-6.37, 8.37, 16.8], [-4.74, 1.81, 17.72], [-3.2, 7.27, 7.02], [-3.2, 4.83, 7.97], [-1.6, 6.61, 8.86], [-3.2, 8.42, 9.85], [-3.2, 6.01, 10.88], [-1.6, 7.8, 11.85], [-1.6, 5.41, 12.84], [-3.19, 7.22, 13.81], [-3.17, 4.8, 14.82], [-1.6, 6.62, 15.87], [-4.78, 4.17, 16.69], [-3.16, 5.93, 17.77], [-1.6, 3.05, 7.02], [-1.6, 0.61, 7.97], [-12.81, 2.4, 8.86], [-1.6, 4.21, 9.85], [-1.6, 1.79, 10.88], [-12.81, 3.59, 11.85], [-0.01, 1.19, 12.84], [-1.6, 3.0, 13.81], [-1.6, 0.59, 14.87], [-0.04, 2.39, 15.84], [-3.2, 8.4, 16.76], [-1.6, 1.75, 17.78], [-12.81, 7.27, 7.02], [-12.81, 4.83, 7.97], [-11.21, 6.61, 8.86], [-12.81, 8.42, 9.85], [-12.81, 6.01, 10.88], [-11.21, 7.8, 11.85], [-11.22, 5.41, 12.84], [-0.01, 7.22, 13.81], [-0.03, 4.8, 14.82], [-11.29, 6.61, 15.81], [-1.6, 4.18, 16.75], [-0.04, 5.93, 17.77], [-11.21, 3.05, 7.02], [-11.21, 0.61, 7.97], [-9.61, 2.4, 8.86], [-11.21, 4.21, 9.85], [-11.21, 1.79, 10.88], [-9.61, 3.59, 11.85], [-9.62, 1.19, 12.84], [-11.22, 2.99, 13.81], [-11.24, 0.58, 14.85], [-9.68, 2.39, 15.78], [-0.01, 8.4, 16.76], [-11.28, 1.81, 17.72], [-1.6, 2.72, 31.42], [-3.66, 4.12, 30.53], [-12.35, 4.12, 30.53], [-11.14, 2.72, 30.09], [-4.87, 2.72, 30.09], [-5.82, 4.12, 29.14], [-10.2, 4.13, 29.14], [-1.59, 4.13, 29.08], [-3.73, 2.72, 28.35], [-12.28, 2.72, 28.35], [-8.01, 2.72, 28.52], [-11.19, 4.13, 27.54], [-4.83, 4.12, 27.54], [-5.91, 5.52, 26.72], [-10.11, 5.53, 26.72], [-1.6, 5.53, 26.7], [-3.73, 4.13, 25.92], [-12.3, 4.12, 25.92], [-8.01, 4.13, 25.96], [-11.21, 2.72, 25.13], [-4.81, 2.72, 25.13], [-5.88, 4.12, 24.29], [-10.14, 4.12, 24.3], [-1.6, 4.12, 24.24], [-3.72, 2.72, 23.5], [-12.3, 2.72, 23.5], [-8.01, 2.66, 23.63], [-11.22, 4.12, 22.66], [-4.8, 4.12, 22.66], [-5.87, 5.55, 21.88], [-10.15, 5.55, 21.89], [-1.6, 5.52, 21.66], [-3.8, 4.1, 21.07], [-12.21, 4.1, 21.07], [-8.01, 4.18, 21.53], [-11.22, 2.71, 20.16], [-4.79, 2.71, 20.16], [-5.71, 4.13, 19.22], [-10.29, 4.13, 19.24], [-8.0, 2.97, 19.35], [-1.6, 5.53, 31.42], [-3.66, 6.93, 30.53], [-12.35, 6.93, 30.53], [-11.14, 5.53, 30.09], [-4.87, 5.53, 30.09], [-5.82, 6.93, 29.14], [-10.2, 6.93, 29.14], [-1.59, 6.94, 29.08], [-3.73, 5.53, 28.35], [-12.28, 5.53, 28.35], [-8.01, 5.53, 28.52], [-11.19, 6.93, 27.54], [-4.83, 6.93, 27.54], [-5.91, 8.33, 26.72], [-10.11, 8.34, 26.72], [-1.6, 8.34, 26.7], [-3.73, 6.94, 25.92], [-12.3, 6.93, 25.92], [-8.01, 6.94, 25.96], [-11.21, 5.53, 25.13], [-4.81, 5.53, 25.13], [-5.87, 6.93, 24.3], [-10.15, 6.93, 24.3], [-1.6, 6.93, 24.23], [-3.71, 5.52, 23.51], [-12.31, 5.52, 23.51], [-8.01, 5.6, 23.65], [-11.26, 6.93, 22.69], [-4.77, 6.93, 22.69], [-5.87, 8.33, 21.91], [-10.15, 8.33, 21.92], [-1.6, 8.34, 21.65], [-3.77, 6.93, 21.06], [-12.25, 6.93, 21.06], [-8.01, 6.97, 21.3], [-11.27, 5.51, 20.18], [-4.74, 5.51, 20.18], [-5.88, 6.96, 19.61], [-10.13, 6.96, 19.62], [-8.0, 5.44, 19.26], [-1.6, 8.34, 31.42], [-3.66, 1.32, 30.53], [-12.35, 1.32, 30.53], [-11.14, 8.34, 30.09], [-4.87, 8.34, 30.09], [-5.82, 1.31, 29.14], [-10.2, 1.32, 29.14], [-1.59, 1.32, 29.08], [-3.73, 8.34, 28.35], [-12.28, 8.34, 28.35], [-8.01, 8.34, 28.52], [-11.19, 1.32, 27.54], [-4.83, 1.31, 27.54], [-5.91, 2.72, 26.72], [-10.11, 2.72, 26.72], [-1.6, 2.72, 26.7], [-3.73, 1.32, 25.92], [-12.3, 1.31, 25.92], [-8.01, 1.32, 25.96], [-11.21, 8.34, 25.13], [-4.81, 8.34, 25.13], [-5.87, 1.31, 24.3], [-10.15, 1.31, 24.3], [-1.6, 1.32, 24.23], [-3.7, 8.34, 23.51], [-12.32, 8.34, 23.51], [-8.01, 8.34, 23.61], [-11.24, 1.32, 22.69], [-4.78, 1.32, 22.68], [-5.91, 2.7, 21.88], [-10.11, 2.7, 21.88], [-1.6, 2.72, 21.64], [-3.79, 1.32, 21.06], [-12.23, 1.33, 21.06], [-8.01, 1.25, 21.28], [-11.26, 8.36, 20.2], [-4.75, 8.36, 20.2], [-6.01, 1.27, 19.61], [-10.0, 1.27, 19.61], [-8.01, 8.14, 18.92]], "largest_force_eV_per_A": 0.064}, "run_times": ["structure search with the learned potential PET-MAD and D3 (216 atoms): 309 s on 16 vCPUs (AMD EPYC).", "r²SCAN+rVV10 relaxation of a slab in our DFT code, 3 runs (96 to 216 atoms): 105 to 521 s each on 16 vCPUs (AMD EPYC).", "r²SCAN+rVV10 single point of a slab in our DFT code, 3 runs (96 to 216 atoms): 60 to 558 s each on 16 vCPUs (AMD EPYC, Intel Xeon)."]}